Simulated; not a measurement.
{"subject": "A step of wet etching: the Ge–Si bond of GeH₂(OH)–SiH₃, attacked in water by ClO⁻, as an oxidant, with 3 further water molecules", "context": "The cluster is a free molecule that stands for one site of SiGe, with no lattice to hold it. The etchant is met in alkaline hypochlorite. Clusters and etchants are crossed systematically, so this needn't be a workable etch, and one step's rate isn't a film's etch rate.", "cluster_smiles": "[OH][GeH2:1][SiH3:2]", "etchant_smiles": "[O-:3][Cl:4]", "numbered_atoms": "1 is the centre, 2 leaves it, and 3 or an atom like it attacks, and parts from 4. Protons on N, O, S and halogens are free to move, so the names are of the starting forms.", "total_charge": -1, "method": {"search": "A learned potential (OrbMol-v2), with a correction for the solvent that we fitted to DFT, searched at random for the complexes, intermediates and saddles, with protons passing directly or by way of the other molecules. It kept only paths on which the named etchant breaks the named bond, though a water may bind the centre too, and which leave the cluster's other bonds whole. So an attack by another of the molecules, on another bond or on a capping group may be faster. Most of that search ran on a quicker network that we taught to copy the potential, which then refined the lowest. All structures are closed shells, so no path by way of radicals, or of the solid's own electrons and holes, was searched.", "structures_and_vibrations": "B3LYP-D4 in PySCF, in a C-PCM continuum of water with SMD's radii (but at least 2 Å for metals), then converged the lowest candidates, followed each saddle downhill to both its ends by relaxations in short steps, and gave the vibrations, by differences of its forces. Its basis is def2-SVP on H to F, and def2-TZVP on heavier atoms without the main groups' f functions, with diffuse functions on N, chalcogens and halogens. Every structure, vibration and energy here is from DFT or beyond. ", "energies": "Final energies are single points by PySCF, in the def2-TZVPD basis with density fitting, in SMD's continuum of water at 25 °C, with SMD18's radii for Br and I and at least 2 Å for each metal. Elements past Kr have def2's scalar-relativistic core potentials, and there is no other relativity, no spin–orbit coupling and no counterpoise correction. The second continuum is C-PCM, with 1.2 times the van der Waals radii (1.32 Å for H, and at least 2.4 Å for metals) and no surface tensions. The values in a vacuum are on the same structures. There most ions with two or more negative charges don't bind their last electrons, which only the basis holds in. CCSD(T) is a composite estimate of its basis limit in a vacuum, with ωB97M-V's solvation energy added: Hartree–Fock in quadruple zeta, MP2's correlation extrapolated from triple and quadruple zeta (both by PySCF), and Psi4's DLPNO-CCSD(T) less its local MP2 in triple zeta, with its normal cut-offs, but for a tight one on pairs and looser ones on triples. The bases are jun-cc-pV(n+d)Z for H, B to F and Al to Cl, cc-pwCVnZ for the d block, and aug-cc-pwCVnZ less its highest diffuse shell for the heavier p block, with core potentials from Cu on. The d block's outer cores and the heavier p block's d shells are correlated, and other cores are frozen. On 14 small reactions of ours, the local approximation was 0.014 eV (0.6% of their mean size) from canonical CCSD(T) on average, and at most 0.04 eV (3%), and bound every complex a little too weakly.", "charges_and_bond_orders": "Charges, Wiberg's bond orders (both in intrinsic atomic orbitals) and frontier levels are ωB97M-V's in SMD. Atoms are numbered by their lines in that point's own structure, and angles are in degrees.", "free_energies": "A free energy adds to each method's energy the zero-point and thermal terms of a rigid rotor and harmonic oscillator, with Grimme's free-rotor entropy for soft modes, at 1 mol/L. Each state is the lowest arrangement that was found for it, with no symmetry number or entropy of conformers, so values are for one bond. Changes of conformer and of hydrogen bonds, the moves of protons away from an intermediate's centre or within the reactants' and products' complexes, and a metal's uptake of water are all taken to be fast.", "barriers_and_rates": "The barrier is the largest rise in free energy along the path, from the separate reactants, their complex, or any intermediate that is reached before that rise's top. B3LYP-D4, with estimated thermal terms, judges which minima off the path are so reached. But where such a minimum seemed deep enough to raise the barrier, and its way in lay within about 30 kJ/mol of that top, ωB97M-V at 25 °C settles it for all methods. Every method's barrier is along the path that is lowest by ωB97M-V, which needn't be its own lowest. Rates are Eyring's, with no tunnelling or recrossing. The continuum is that of pure water at 25 °C at every temperature, which is a rough stand-in for a hot or concentrated bath, and its own entropy is counted in the energy. Bringing molecules together costs a gas's entropy here, so a barrier from the separate reactants probably grows too fast with temperature, by roughly 15 kJ/mol in 100 K, and these rates give no reliable activation energy."}, "known_errors": "These calculations missed their check against measurements, in every method. On 31 measured rates of molecules in water, ωB97M-V's barriers are 13 kJ/mol (17%) off on average, which is over a hundredfold in rate. It orders 49 of 53 clearly different pairs of molecules' rates rightly, but its differences are about as far off as the measured ones are large. Against 19 etch rates of Si, Ge and their compounds, each taken as one site's barrier, it's 27 kJ/mol (30%) off, and orders only 16 of 21 clear pairs rightly, so it doesn't predict selectivities. Its 22 activation energies are 30 kJ/mol (51%) too low on average. No molecule tested an oxidation, fluoride's attack on Si, or any bond of Si or Ge but Si–O, and nothing tested HfO₂, ZrO₂, a low-k film or any III–V compound but AlN. For bonds of Ge, ωB97M-V rightly makes SiGe slower than Si in TMAH, but with a barrier 40 kJ/mol (46%) too high. That of Ge in H₂O₂ is 57 (83%) too high, which wrongly makes it slower than Si there, though it really etches far faster. The products' complex is the lowest oxidised form that was found, which may lie further steps beyond the last saddle. The search sought only the transfer of the oxidant's O, and not of its Cl, which may be much faster. In our own tests, three new searches in place of the one, with an earlier and less thorough way of following them up, moved 102 barriers by 4 kJ/mol (6%) on average, 13 of them by over 10, and by at most 26. Converging and vibrating the structures again in a triple-zeta basis on every atom moved 21 smaller cases' barriers by 1.2 kJ/mol (1.4%) on average, and by at most 4. The forces leave out the grid's response. Adding it, on a finer grid, moved 34 structures' free energies by 0.3 kJ/mol on average (0.4% of a typical barrier), and by at most 3.", "separate_reactants": {"about": "The zero of every level is the cluster alone at 1 mol/L, and the etchant together with its waters at 1 mol/L, each in the continuum.", "cluster": {"centre": "Ge2", "centre's_charge": 0.67, "centre's_neighbours": [{"atoms": "Ge2–Si3", "group": "SiH₃, which leaves", "length_ang": 2.39, "bond_order": 0.98, "charge": 0.43}, {"atoms": "Ge2–O1", "group": "OH", "length_ang": 1.836, "bond_order": 0.74, "charge": -0.9, "hydrogen_bonds_accepted": 0, "angle_from_the_leaving_atom": 104}, {"atoms": "Ge2–H5", "group": "H", "length_ang": 1.544, "bond_order": 0.93, "charge": -0.11, "angle_from_the_leaving_atom": 114}, {"atoms": "Ge2–H6", "group": "H", "length_ang": 1.544, "bond_order": 0.93, "charge": -0.11, "angle_from_the_leaving_atom": 114}], "highest_filled_eV": -10.157, "lowest_empty_eV": 1.017}, "etchant_with_its_waters": {"molecules": "OCl⁻ + 3 H₂O", "highest_filled_eV": -9.177, "imaginary_modes_counted_as_real_per_cm": ["35i"]}}, "mechanism": "oxidation in several steps", "lowest_path_found": [{"point": "the reactants' complex", "molecules": "GeSiH₆O + OCl⁻ + 3 H₂O", "free_energy_at_25_C_kJ_per_mol": {"ωB97M-V": 23.3, "PBE0-D3(BJ)": 19.4, "r²SCAN-D4": 16.6, "LC-ωPBE-D3(BJ)": 24.7, "CCSD(T)": 24.9, "ωB97M-V in C-PCM": 24.6}, "energy_without_thermal_terms_by_ωB97M-V_kJ_per_mol": -41.8, "centre": "Ge2", "centre's_charge": 0.65, "centre's_neighbours": [{"atoms": "Ge2–Si3", "group": "SiH₃, which leaves", "length_ang": 2.398, "bond_order": 0.97, "charge": 0.4}, {"atoms": "Ge2–O1", "group": "OH", "length_ang": 1.825, "bond_order": 0.75, "charge": -0.88, "hydrogen_bonds_accepted": 1, "angle_from_the_leaving_atom": 109}, {"atoms": "Ge2–H10", "group": "H", "length_ang": 1.546, "bond_order": 0.93, "charge": -0.11, "angle_from_the_leaving_atom": 113}, {"atoms": "Ge2–H11", "group": "H", "length_ang": 1.54, "bond_order": 0.95, "charge": -0.09, "angle_from_the_leaving_atom": 114}]}, {"point": "held point 1", "what": "No lower saddle was found for this part, in which Ge2–O4 forms. In its place this is the structure relaxed with Ge2–O4 held apart, from which DFT falls to the bonded side when it's let go.", "force_left_on_that_bond_eV_per_ang": 0.1, "free_energy_at_25_C_kJ_per_mol": {"ωB97M-V": 39.0, "PBE0-D3(BJ)": 38.5, "r²SCAN-D4": 35.5, "LC-ωPBE-D3(BJ)": 41.7, "CCSD(T)": 42.8, "ωB97M-V in C-PCM": 39.0}, "energy_without_thermal_terms_by_ωB97M-V_kJ_per_mol": -21.9, "centre": "Ge2", "centre's_charge": 0.66, "centre's_neighbours": [{"atoms": "Ge2–Si3", "group": "SiH₃, which leaves", "length_ang": 2.399, "bond_order": 0.97, "charge": 0.41}, {"atoms": "Ge2–O1", "group": "OH", "length_ang": 1.841, "bond_order": 0.73, "charge": -0.9, "hydrogen_bonds_accepted": 0, "angle_from_the_leaving_atom": 109}, {"atoms": "Ge2–O4", "group": "O(Cl)", "length_ang": 3.457, "bond_order": 0, "charge": -0.78, "hydrogen_bonds_accepted": 2, "angle_from_the_leaving_atom": 65}, {"atoms": "Ge2–H10", "group": "H", "length_ang": 1.544, "bond_order": 0.93, "charge": -0.11, "angle_from_the_leaving_atom": 114}, {"atoms": "Ge2–H11", "group": "H", "length_ang": 1.538, "bond_order": 0.95, "charge": -0.1, "angle_from_the_leaving_atom": 114}]}, {"point": "intermediate 1", "what": "an adduct", "molecules": "GeSiH₆O₂Cl⁻ + 3 H₂O", "free_energy_at_25_C_kJ_per_mol": {"ωB97M-V": 32.7, "PBE0-D3(BJ)": 35.8, "r²SCAN-D4": 28.7, "LC-ωPBE-D3(BJ)": 40.0, "CCSD(T)": 41.7, "ωB97M-V in C-PCM": 26.1}, "energy_without_thermal_terms_by_ωB97M-V_kJ_per_mol": -36.5, "centre": "Ge2", "centre's_charge": 0.64, "centre's_neighbours": [{"atoms": "Ge2–Si3", "group": "SiH₃, which leaves", "length_ang": 2.396, "bond_order": 0.95, "charge": 0.39}, {"atoms": "Ge2–O1", "group": "OH", "length_ang": 1.959, "bond_order": 0.52, "charge": -0.9, "hydrogen_bonds_accepted": 1, "angle_from_the_leaving_atom": 95}, {"atoms": "Ge2–O4", "group": "O(Cl)", "length_ang": 2.223, "bond_order": 0.29, "charge": -0.76, "hydrogen_bonds_accepted": 1, "angle_from_the_leaving_atom": 84}, {"atoms": "Ge2–H10", "group": "H", "length_ang": 1.535, "bond_order": 0.93, "charge": -0.11, "angle_from_the_leaving_atom": 123}, {"atoms": "Ge2–H11", "group": "H", "length_ang": 1.541, "bond_order": 0.93, "charge": -0.11, "angle_from_the_leaving_atom": 119}]}, {"point": "saddle 1", "what": "Between the two ends of its descents, Si3–O4 forms, Ge2–Si3 breaks and O4–Cl5 breaks.", "unstable_mode_per_cm": "64i", "that_mode_mostly_changes": ["Si3–O4"], "free_energy_at_25_C_kJ_per_mol": {"ωB97M-V": 45.5, "PBE0-D3(BJ)": 47.8, "r²SCAN-D4": 43.8, "LC-ωPBE-D3(BJ)": 52.6, "CCSD(T)": 51.9, "ωB97M-V in C-PCM": 36.8}, "energy_without_thermal_terms_by_ωB97M-V_kJ_per_mol": -22.8, "centre": "Ge2", "centre's_charge": 0.61, "centre's_neighbours": [{"atoms": "Ge2–Si3", "group": "SiH₃(O), which leaves", "length_ang": 2.382, "bond_order": 0.94, "charge": 0.47}, {"atoms": "Ge2–O1", "group": "OH", "length_ang": 1.87, "bond_order": 0.66, "charge": -0.86, "hydrogen_bonds_accepted": 1, "angle_from_the_leaving_atom": 110}, {"atoms": "Ge2–H10", "group": "H", "length_ang": 1.537, "bond_order": 0.95, "charge": -0.1, "angle_from_the_leaving_atom": 119}, {"atoms": "Ge2–H11", "group": "H", "length_ang": 1.547, "bond_order": 0.94, "charge": -0.11, "angle_from_the_leaving_atom": 113}], "other_changing_bonds": [{"atoms": "Si3–O4", "length_ang": 2.365, "bond_order": 0.14}]}, {"point": "the products' complex", "molecules": "GeSiH₆O₂ + Cl⁻ + 3 H₂O", "free_energy_at_25_C_kJ_per_mol": {"ωB97M-V": -412.2, "PBE0-D3(BJ)": -393.6, "r²SCAN-D4": -405.7, "LC-ωPBE-D3(BJ)": -403.7, "CCSD(T)": -411.5, "ωB97M-V in C-PCM": -417.8}, "energy_without_thermal_terms_by_ωB97M-V_kJ_per_mol": -489.7, "centre": "Ge2", "centre's_charge": 1.18, "centre's_neighbours": [{"atoms": "Ge2–Si3", "group": "SiH₃(O), which leaves", "length_ang": 3.19, "bond_order": 0, "charge": 1.02}, {"atoms": "Ge2–O1", "group": "OH", "length_ang": 1.795, "bond_order": 0.78, "charge": -0.87, "hydrogen_bonds_accepted": 1}, {"atoms": "Ge2–O4", "group": "O(Si)", "length_ang": 1.817, "bond_order": 0.68, "charge": -0.97, "hydrogen_bonds_accepted": 1}, {"atoms": "Ge2–H10", "group": "H", "length_ang": 1.527, "bond_order": 0.92, "charge": -0.09}, {"atoms": "Ge2–H11", "group": "H", "length_ang": 1.528, "bond_order": 0.92, "charge": -0.09}]}], "barrier": {"at_25_C_kJ_per_mol": {"ωB97M-V": 45.5, "PBE0-D3(BJ)": 47.8, "r²SCAN-D4": 43.8, "LC-ωPBE-D3(BJ)": 52.6, "CCSD(T)": 51.9, "ωB97M-V in C-PCM": 39.0}, "range_over_the_methods_kJ_per_mol": 13.6, "that_range_as_percent_of_ωB97M-V's_barrier": 30, "by_ωB97M-V_it_runs": "from the separate reactants to saddle 1", "its_parts_by_ωB97M-V_kJ_per_mol": {"energy_in_a_vacuum": -69.2, "the_continuum": 46.4, "zero_point_energy": 11.7, "thermal_enthalpy": -3.2, "minus_T_times_entropy": 59.9}, "the_same_rise_by_the_structures'_B3LYP-D4_kJ_per_mol": 51.4}, "rates": [{"celsius": 25, "barrier_by_ωB97M-V_kJ_per_mol": 45.5, "log10_of_the_rate_per_second_with_1_mol_per_L_of_etchant": {"ωB97M-V": 4.8, "PBE0-D3(BJ)": 4.4, "r²SCAN-D4": 5.1, "LC-ωPBE-D3(BJ)": 3.6, "CCSD(T)": 3.7, "ωB97M-V in C-PCM": 6.0}, "log10_of_the_dilute_rate_constant_from_the_separate_reactants_by_ωB97M-V_L_per_mol_s": 4.8}, {"celsius": 80, "barrier_by_ωB97M-V_kJ_per_mol": 56.3, "log10_of_the_rate_per_second_with_1_mol_per_L_of_etchant": {"ωB97M-V": 4.5, "PBE0-D3(BJ)": 4.2, "r²SCAN-D4": 4.8, "LC-ωPBE-D3(BJ)": 3.5, "CCSD(T)": 3.6, "ωB97M-V in C-PCM": 5.6}}], "another_path": {"mechanism": "oxidation in several steps", "points": ["the reactants' complex", {"point": "saddle 2", "what": "Between the two ends of its descents, Si3–O4 forms.", "unstable_mode_per_cm": "75i", "that_mode_mostly_changes": ["Si3–O4"], "free_energy_at_25_C_kJ_per_mol": {"ωB97M-V": 41.3, "PBE0-D3(BJ)": 40.5, "r²SCAN-D4": 35.2, "LC-ωPBE-D3(BJ)": 47.9, "CCSD(T)": 46.5, "ωB97M-V in C-PCM": 33.0}, "energy_without_thermal_terms_by_ωB97M-V_kJ_per_mol": -33.4, "centre": "Ge2", "centre's_charge": 0.62, "centre's_neighbours": [{"atoms": "Ge2–Si3", "group": "SiH₃(O), which leaves", "length_ang": 2.397, "bond_order": 0.94, "charge": 0.46}, {"atoms": "Ge2–O1", "group": "OH", "length_ang": 1.837, "bond_order": 0.72, "charge": -0.87, "hydrogen_bonds_accepted": 1, "angle_from_the_leaving_atom": 121}, {"atoms": "Ge2–H10", "group": "H", "length_ang": 1.552, "bond_order": 0.93, "charge": -0.12, "angle_from_the_leaving_atom": 109}, {"atoms": "Ge2–H11", "group": "H", "length_ang": 1.545, "bond_order": 0.95, "charge": -0.1, "angle_from_the_leaving_atom": 112}], "other_changing_bonds": [{"atoms": "Si3–O4", "length_ang": 2.305, "bond_order": 0.17}]}, {"point": "intermediate 2", "what": "an intermediate with the bond whole", "molecules": "GeSiH₆O₂Cl⁻ + 3 H₂O", "free_energy_at_25_C_kJ_per_mol": {"ωB97M-V": 33.8, "PBE0-D3(BJ)": 32.0, "r²SCAN-D4": 22.0, "LC-ωPBE-D3(BJ)": 45.1, "CCSD(T)": 36.8, "ωB97M-V in C-PCM": 24.7}, "energy_without_thermal_terms_by_ωB97M-V_kJ_per_mol": -39.2, "centre": "Ge2", "centre's_charge": 0.56, "centre's_neighbours": [{"atoms": "Ge2–Si3", "group": "SiH₃(O), which leaves", "length_ang": 2.412, "bond_order": 0.89, "charge": 0.55}, {"atoms": "Ge2–O1", "group": "OH", "length_ang": 1.852, "bond_order": 0.69, "charge": -0.86, "hydrogen_bonds_accepted": 1, "angle_from_the_leaving_atom": 124}, {"atoms": "Ge2–H10", "group": "H", "length_ang": 1.555, "bond_order": 0.93, "charge": -0.12, "angle_from_the_leaving_atom": 108}, {"atoms": "Ge2–H11", "group": "H", "length_ang": 1.549, "bond_order": 0.95, "charge": -0.11, "angle_from_the_leaving_atom": 111}]}, {"point": "saddle 3", "what": "Between the two ends of its descents, Ge2–O4 forms, Ge2–Si3 breaks and O4–Cl5 breaks.", "unstable_mode_per_cm": "322i", "that_mode_mostly_changes": ["O4–Cl5", "Ge2–O4", "Si3–O4"], "free_energy_at_25_C_kJ_per_mol": {"ωB97M-V": 50.0, "PBE0-D3(BJ)": 39.4, "r²SCAN-D4": 15.5, "LC-ωPBE-D3(BJ)": 73.1, "CCSD(T)": 48.2, "ωB97M-V in C-PCM": 40.5}, "energy_without_thermal_terms_by_ωB97M-V_kJ_per_mol": -20.9, "centre": "Ge2", "centre's_charge": 0.55, "centre's_neighbours": [{"atoms": "Ge2–Si3", "group": "SiH₃(O), which leaves", "length_ang": 2.468, "bond_order": 0.76, "charge": 0.64}, {"atoms": "Ge2–O1", "group": "OH", "length_ang": 1.855, "bond_order": 0.68, "charge": -0.86, "hydrogen_bonds_accepted": 1, "angle_from_the_leaving_atom": 128}, {"atoms": "Ge2–O4", "group": "O(Cl)(Si)", "length_ang": 2.804, "bond_order": 0.11, "charge": -0.69, "hydrogen_bonds_accepted": 2, "angle_from_the_leaving_atom": 40}, {"atoms": "Ge2–H10", "group": "H", "length_ang": 1.556, "bond_order": 0.92, "charge": -0.12, "angle_from_the_leaving_atom": 105}, {"atoms": "Ge2–H11", "group": "H", "length_ang": 1.549, "bond_order": 0.94, "charge": -0.11, "angle_from_the_leaving_atom": 109}], "other_changing_bonds": [{"atoms": "Si3–O4", "length_ang": 1.813, "bond_order": 0.42}, {"atoms": "O4–Cl5", "length_ang": 1.848, "bond_order": 0.85}]}, "the products' complex"], "barrier_at_25_C_kJ_per_mol": {"ωB97M-V": 50.0, "PBE0-D3(BJ)": 40.5, "r²SCAN-D4": 35.2, "LC-ωPBE-D3(BJ)": 73.1, "CCSD(T)": 48.2, "ωB97M-V in C-PCM": 40.5}}, "net_reaction": {"about": "That bond's reaction with the neutral reagent, between separate molecules in the continuum with no explicit water, each at 1 mol/L but for water, which is pure. The path's own products may differ from these, as by taking up water. Against eight measured equilibria, ωB97M-V's net reactions are 28 kJ/mol (109%) too favourable for the four in which HF replaces a borate's OH, and 6 (47%) off on average for the rest.", "smiles": "OCl + [OH][GeH2][SiH3] >> Cl + [OH][GeH2][O][SiH3]", "free_energy_at_25_C_kJ_per_mol": {"ωB97M-V": -366.0, "PBE0-D3(BJ)": -346.5, "r²SCAN-D4": -360.7, "LC-ωPBE-D3(BJ)": -363.7, "CCSD(T)": -368.5, "ωB97M-V in C-PCM": -367.1}, "energy_without_thermal_terms_by_ωB97M-V_kJ_per_mol": -372.1}, "other_saddles_or_held_points": {"about": "These are the structures' own B3LYP-D4 energies, with no thermal terms, above the reactants' complex. None is on the paths above.", "list": [{"between": ["intermediate 2", "intermediate 1"], "is_a_saddle": true, "energy_kJ_per_mol": 26.4, "changing_bonds_ang": ["Ge–O 3.02", "Si–O 2.51"]}]}, "starts_in_the_search": 9251, "series": ["Ge–SiH₃, with H or OH on the centre, in which what changes is the number of OH groups on the centre", "MH₂(OH)–M′H₃, in which what changes is the elements M and M′", "GeH₂(OH)–SiH₃ with each etchant"], "structures_ang": {"the separate cluster": ["O 0.934 -1.454 -1.025", "Ge 0.444 0.295 -0.756", "Si -0.856 0.219 1.249", "H 1.469 -1.551 -1.828", "H -0.347 0.748 -2.002", "H 1.740 1.126 -0.638", "H -2.026 -0.675 1.054", "H -1.332 1.587 1.578", "H -0.026 -0.295 2.367"], "the reactants' complex": ["O 1.305 -0.984 0.753", "Ge 1.459 0.741 1.330", "Si -0.683 1.804 1.155", "O 0.254 -0.924 -1.670", "Cl 0.922 -2.149 -2.643", "O 1.157 1.473 -2.406", "O -2.186 -1.571 -0.885", "O -1.104 -2.073 1.670", "H 0.949 -0.994 -0.188", "H 2.541 1.428 0.465", "H 1.964 0.596 2.778", "H -0.524 3.281 1.218", "H -1.567 1.371 2.267", "H -1.319 1.441 -0.136", "H 1.782 1.718 -1.708", "H 0.831 0.565 -2.141", "H -2.701 -0.751 -0.913", "H -1.279 -1.317 -1.235", "H -0.205 -1.733 1.458", "H -1.594 -1.920 0.831"], "held point 1": ["O 0.804 -2.104 3.533", "Ge 0.856 -0.847 2.189", "Si -1.316 -0.669 1.186", "O 0.592 1.535 -0.302", "Cl 1.654 2.866 -0.289", "O -1.389 1.961 -1.954", "O -0.514 -0.312 -3.372", "O 1.692 -0.426 -1.638", "H 0.124 -1.891 4.191", "H 1.358 0.468 2.826", "H 1.937 -1.438 1.268", "H -1.930 0.648 1.482", "H -2.183 -1.730 1.767", "H -1.246 -0.873 -0.280", "H -0.924 0.473 -2.946", "H -2.202 1.814 -1.448", "H -0.639 1.842 -1.285", "H 0.281 -0.472 -2.815", "H 1.735 -1.176 -1.027", "H 1.309 0.331 -1.087"], "intermediate 1": ["O -0.669 0.258 -2.364", "Ge -1.332 0.379 -0.525", "Si 0.367 1.896 0.218", "O -1.942 0.396 1.614", "Cl -3.273 -0.617 1.949", "O 0.216 -0.880 2.538", "O 1.671 -0.995 -2.113", "O 1.829 -2.005 0.523", "H -0.636 1.122 -2.802", "H -1.227 -1.143 -0.354", "H -2.737 0.921 -0.852", "H 0.384 3.060 -0.710", "H 0.168 2.408 1.598", "H 1.699 1.242 0.147", "H 0.705 -0.245 3.083", "H -0.606 -0.392 2.246", "H 1.649 -1.760 -2.707", "H 0.807 -0.516 -2.275", "H 1.230 -1.536 1.145", "H 1.698 -1.594 -0.359"], "saddle 1": ["O 0.442 -0.376 -2.578", "Ge -0.767 0.345 -1.347", "Si 0.295 2.019 -0.025", "O -1.735 1.313 0.964", "Cl -2.699 2.454 1.781", "O -0.957 -0.674 2.486", "O 1.879 -2.179 -1.144", "O 1.548 -1.553 1.586", "H 0.984 0.312 -2.993", "H -1.207 -0.960 -0.665", "H -1.928 0.891 -2.211", "H 0.838 1.618 1.293", "H 1.555 2.317 -0.810", "H -0.399 3.331 -0.022", "H -1.299 0.096 1.932", "H -1.633 -1.363 2.402", "H 1.386 -1.539 -1.720", "H 1.505 -3.046 -1.359", "H 0.636 -1.257 1.805", "H 1.556 -1.750 0.624"], "the products' complex": ["O 1.408 0.160 1.358", "Ge 1.766 -1.066 0.096", "Si -1.059 -2.444 -0.449", "O 0.187 -1.399 -0.738", "Cl -1.921 2.706 0.033", "O 1.188 2.682 0.372", "O -0.619 0.873 -2.225", "O -1.328 0.306 2.068", "H 1.380 1.081 0.983", "H 2.675 -0.484 -0.986", "H 2.185 -2.338 0.831", "H -2.339 -1.714 -0.600", "H -0.958 -3.010 0.919", "H -1.017 -3.555 -1.433", "H 1.563 2.732 -0.521", "H 0.211 2.758 0.236", "H -1.052 1.434 -1.545", "H -0.318 0.084 -1.729", "H -1.577 1.028 1.451", "H -0.375 0.166 1.879"], "saddle 2": ["O -1.216 -1.376 0.852", "Ge -0.035 -1.894 -0.456", "Si 0.867 -0.288 -1.991", "O -0.039 1.337 -0.631", "Cl 0.111 2.881 -1.333", "O 0.112 -0.395 3.054", "O 1.585 1.393 1.487", "O -2.573 0.818 -0.152", "H -1.806 -0.652 0.536", "H -0.783 -2.987 -1.266", "H 1.069 -2.592 0.370", "H 1.471 -1.392 -2.853", "H -0.047 0.344 -2.972", "H 2.094 0.464 -1.637", "H -0.405 -0.788 2.311", "H 0.695 0.248 2.592", "H 2.422 1.009 1.184", "H 0.988 1.369 0.685", "H -1.631 1.108 -0.344", "H -2.878 1.396 0.563"], "intermediate 2": ["O -0.959 -1.320 0.967", "Ge 0.203 -1.719 -0.419", "Si 0.892 -0.134 -2.102", "O -0.098 1.199 -1.105", "Cl -0.123 2.786 -1.798", "O 0.298 -0.247 3.081", "O 1.205 1.764 1.333", "O -2.571 0.696 -0.095", "H -0.180 -0.700 2.332", "H -0.454 -2.931 -1.136", "H 1.423 -2.268 0.362", "H 1.624 -1.379 -2.687", "H 0.047 0.120 -3.304", "H 2.119 0.706 -1.981", "H -1.629 -0.659 0.676", "H 1.004 -0.860 3.335", "H 0.931 1.077 1.980", "H 0.738 1.522 0.504", "H -1.709 0.962 -0.503", "H -2.762 1.384 0.560"], "saddle 3": ["O -0.969 -1.308 1.016", "Ge 0.188 -1.633 -0.396", "Si 0.893 -0.064 -2.166", "O -0.054 1.067 -1.112", "Cl -0.180 2.826 -1.666", "O 0.284 -0.218 3.127", "O 1.325 1.667 1.321", "O -2.616 0.652 -0.138", "H -0.195 -0.672 2.380", "H -0.448 -2.842 -1.142", "H 1.439 -2.153 0.355", "H 1.590 -1.385 -2.593", "H 0.068 0.105 -3.397", "H 2.130 0.772 -2.173", "H -1.671 -0.677 0.739", "H 0.942 -0.861 3.430", "H 1.011 1.022 1.993", "H 0.839 1.425 0.506", "H -1.750 0.891 -0.542", "H -2.826 1.385 0.459"]}, "run_times": ["search by a learned potential (OrbMol-v2) plus a model of solvation, 2 runs (11 to 20 atoms): 164 to 1,109 s each on 16 vCPUs (AMD EPYC).", "convergence of saddles, with the descents to their ends, by B3LYP-D4 in C-PCM water, in PySCF, 6 runs (20 atoms): 349 to 938 s each on 8 vCPUs (AMD EPYC, Intel Xeon).", "relaxation of the lowest candidates by B3LYP-D4 in C-PCM water, in PySCF, 4 runs (20 atoms): 293 to 331 s each on 8 vCPUs (AMD EPYC, Intel Xeon).", "vibrations by B3LYP-D4 in C-PCM water, in PySCF, 8 runs (20 atoms): 289 to 754 s each on 16 vCPUs (AMD EPYC, Intel Xeon).", "def2-TZVPD single points in PySCF, in four functionals in SMD water, and in ωB97M-V also in C-PCM and a vacuum, 17 runs (2 to 20 atoms): 9 to 917 s each on 4 vCPUs (AMD EPYC, Intel Xeon).", "search by a learned potential (OrbMol-v2) plus a model of solvation, 4 runs (2 to 10 atoms): 9 to 192 s each on 4 vCPUs (AMD EPYC).", "relaxation of the lowest candidates by B3LYP-D4 in C-PCM water, in PySCF, 5 runs (2 to 11 atoms): 16 to 142 s each on 4 vCPUs (AMD EPYC, Intel Xeon).", "vibrations by B3LYP-D4 in C-PCM water, in PySCF, 5 runs (2 to 11 atoms): 7 to 135 s each on 4 vCPUs (AMD EPYC)."]}